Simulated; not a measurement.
{"formula": "K3Y2PuS6", "space_group": "C2/m", "property": "orbital make-up of the electronic states", "method": {"name": "r²SCAN+rVV10, with Löwdin's projections of the states", "program": "our DFT code", "known_error": "In our tests on 61 crystals, our DFT code and VASP agreed within 0.05 eV on a centre and 1 point on a share nine times in ten, but another choice of orbitals often changes a share by 10 to 60% of itself, and typically moves a centre by 0.1 eV, or by 0.3 for an early metal's d and 0.7 for a metal's p."}, "notes": ["Our DFT code projects the states on free atoms' orbitals, made orthogonal by Löwdin's method, and our own script averages over energy, so counts and shares are approximate.", "A shell's centre is the mean energy of the middle 80% of its filled states, over all its element's atoms, and its marks are the means around their 10% and 90% points. Its count includes its share of the bonds, so a formally empty shell has one too.", "Energies are from the valence-band top, and states are counted down to −12 eV, or −17 for K 3p, Y 4d, Pu 6d and S 3p. A shell may have gaps between its marks, so its centre is a mean and needn't be a level. Weight in a distant band can pull a mark far out, and the centre too.", "In reality the 5f states of Pu are much changed by spin–orbit coupling and by correlation, which are left out, so their figures are only a rough guide.", "The shares of the highest filled and the lowest empty state are means over any states that are degenerate with them. Those within 0.3 eV can differ, since a flatter band nearby can outweigh that state.", "The rest of the states lies in shells that aren't named, such as most elements' outer s, or in no orbital, as between the atoms. Most metals' empty p shells aren't projected on, so their neighbours' counts and shares take in part of that weight.", "The d shells of Y and Pu are wide enough to take in part of the neighbours' states, so their weight in the filled states can be too high.", "The remaining notes are on the crystal's structure and ground state.", "A partly filled 5f shell has several states in r²SCAN, and a calculation can end in one that is up to 0.1 eV per atom above the lowest, with another gap and another ranking of the magnetic orders.", "r²SCAN puts the filled 5f levels of plutonium too high and the empty ones too low, so the real gap may be much wider than r²SCAN's.", "With spin–orbit coupling a gap in r²SCAN+rVV10 is usually too narrow, so it needn't be nearer the real one than the gap without.", "r²SCAN+rVV10 can choose the wrong magnetic order, or give one to a crystal that really has none."], "caution": "The crystal's structure or ground state is in some doubt; see the notes after the results.", "values": {"filled_shells": {"K 3p": {"electrons_per_atom": 6.0, "centre_eV": -14.06, "lower_mark_eV": -14.2, "upper_mark_eV": -13.7}, "Y 4d": {"electrons_per_atom": 1.7, "centre_eV": null, "lower_mark_eV": null, "upper_mark_eV": -2.4}, "Pu 6d": {"electrons_per_atom": 2.0, "centre_eV": null, "lower_mark_eV": null, "upper_mark_eV": -2.6}, "Pu 5f": {"electrons_per_atom": 5.3, "centre_eV": -0.58, "lower_mark_eV": -2.2, "upper_mark_eV": 0.0}, "S 3p": {"electrons_per_atom": 4.9, "centre_eV": -2.78, "lower_mark_eV": -3.8, "upper_mark_eV": -1.9}}, "shares_within_0.3_eV_of_the_valence_band_top_percent": {"Pu 5f": 93, "S 3p": 5, "Y 4d": 1, "the rest": 1}, "shares_within_0.3_eV_of_the_conduction_band_bottom_percent": {"Pu 5f": 86, "S 3p": 7, "Y 4d": 4, "the rest": 3}, "shares_of_the_highest_filled_state_percent": {"Pu 5f": 95, "S 3p": 4, "the rest": 1}, "shares_of_the_lowest_empty_state_percent": {"Pu 5f": 86, "Y 4d": 7, "S 3p": 3, "Pu 6d": 1, "the rest": 3}, "other_spins_edge_below_the_valence_band_top_eV": 1.49, "other_spins_edge_above_the_conduction_band_bottom_eV": 0.47, "top_and_bottom_have_opposite_spins": false}, "structure": {"cell": {"a": 7.053, "b": 12.169, "c": 7.624, "beta": 107.96}, "sites": [["K", "2a", 0, 0, 0], ["K", "4g", 0, 0.3338, 0], ["Y", "4h", 0, 0.1666, 0.5], ["Pu", "2d", 0, 0.5, 0.5], ["S", "4i", 0.2295, 0, 0.7052], ["S", "8j", 0.2378, 0.331, 0.7049]], "relaxed_in": "r²SCAN+rVV10", "starting_structure": "a calculated one from the Alexandria database"}, "ground_state": {"method": "r²SCAN+rVV10", "program": "our DFT code", "energy_above_hull_meV_per_atom": 1, "magnetic_order": "ferromagnetic", "kind_of_order_is_decided_in_this_method": false}, "notes_on_the_results": {"notes": ["Part of Y 4d lies far down, among the s bands, which pull its lower mark down to −12.3 eV, and can pull its centre too, which comes out at −4.02 eV, so neither is given as a value.", "Part of Pu 6d lies far down, among the s bands, which pull its lower mark down to −12.5 eV, and can pull its centre too, which comes out at −5.12 eV, so neither is given as a value.", "The highest energy at which K 3p holds most of the states is −13.93 eV, and the next band begins 0.75 eV above that.", "The remaining notes are on the crystal's structure and ground state.", "The ground state's moments on plutonium are the spins alone, without the orbital moments that spin–orbit coupling brings. The real moments on plutonium, and their order, may be quite different, or they may vanish.", "The magnetic order is undecided, since the lowest states are too close to rank with confidence. The spins lie 7.0 Å or more apart and hardly couple, so they would be paramagnetic at all but the lowest temperatures."]}, "run_times": {"this_property": ["Our DFT code, r²SCAN+rVV10 single point with density of states (12 atoms, 100 k-points, 800-point k-mesh for the density of states, spin-polarised): 2.5 min on 16 vCPUs (Intel Xeon)."]}}